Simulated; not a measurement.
{"formula": "Na2TcF6", "space_group": "P-3m1", "property": "electronic permittivity and Born charges", "method": {"name": "HSE06 perturbation theory, with the ions held, on the structure from r²SCAN, in its magnetic order and averaged over that order's domains", "program": "dft", "known_error": "In our tests of HSE06 on 15 magnetic insulators, beside four in which it gave no value or didn't finish, the electronic permittivity was typically 6% from the measured one, and no crystal's mean error was much over 10%, except in two compounds of Eu, whose values were 20 and 51% too high, but no tested crystal had a moment on a 4d or 5d metal."}, "notes": ["The indices and the reflectance, at normal incidence, hold well below the gap and above the vibrations, and the polarisability is by Clausius and Mossotti's relation. A single permittivity is a mean over directions, and the single index and the reflectance follow from the mean electronic permittivity. The principal indices are listed lowest first, and the birefringence is their spread.", "Tensors have x along a and y in the plane of a and b, and a Born tensor is that of the atom at its site's listed position, with a row for each direction of the field.", "The remaining notes are on the crystal's structure and ground state.", "r²SCAN can choose the wrong magnetic order, or give one to a crystal that really has none."], "caution": "Some of these results are doubtful; see the notes after them.", "structure": {"cell": {"a": 5.543, "c": 4.332}, "sites": [["Na", "2d", "1/3", "2/3", 0.3456], ["Tc", "1a", 0, 0, 0], ["F", "6i", 0.1695, 0.8305, 0.7575]], "relaxed_in": "r²SCAN", "starting_structure": "a calculated one from the Materials Project"}, "values": {"electronic_permittivity": 2.18, "refractive_index": 1.48, "principal_refractive_indices": [1.465, 1.48, 1.48], "birefringence": 0.016, "reflectance_below_the_gap": 0.037, "electronic_polarisability_Å3_per_formula_unit": 7.75, "electronic_permittivity_tensor": [[2.19, 0, 0], [0, 2.19, 0], [0, 0, 2.15]], "born_charges_e": [{"site": "Na", "mean": 1.22, "tensor": [[1.23, 0, 0], [0, 1.23, 0], [0, 0, 1.21]]}, {"site": "Tc", "mean": 3.77, "tensor": [[3.8, 0, 0], [0, 3.8, 0], [0, 0, 3.71]]}, {"site": "F", "mean": -1.03, "tensor": [[-1.26, 0.38, 0.48], [0.38, -0.82, -0.28], [0.48, -0.28, -1.02]]}]}, "ground_state": {"method": "r²SCAN", "program": "dft", "energy_above_hull_meV_per_atom": 85, "magnetic_order": "antiferromagnetic"}, "notes_on_the_results": {"notes": ["The structure's stability wasn't tested in HSE06. In r²SCAN a vibration at Γ is imaginary, at 121i cm⁻¹.", "The remaining notes are on the crystal's structure and ground state.", "The crystal lies 85 meV per atom above another structure of this formula, one from OQMD in space group P4_2/mnm.", "Without a U, the gap in r²SCAN of a compound with moments on an open d shell can be several times too narrow."]}, "run_times": {"this_property": ["HSE06 single point (18 atoms, 24 k-points, spin-polarised): 17 s on 16 vCPUs (Intel Xeon).", "HSE06 DFPT permittivity and Born charges with their ground state (18 atoms, 24 k-points, further k-points of its own for the field's response, spin-polarised): 4.2 min on 32 vCPUs (Intel Xeon).", "Together these used 2.3 vCPU-hours."]}}